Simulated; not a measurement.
{"formula": "CaAg4Zn2", "space_group": "I4/mmm", "property": "Bader charges", "method": {"name": "r²SCAN, with Bader's analysis of the density", "program": "our DFT code", "known_error": "In our tests on over 100 crystals, our DFT code's and VASP's mean charges of an element differed by 0.01 e in the median, and by about 0.3 e at most, in perchlorates, where our DFT code's match a calculation with all the electrons."}, "notes": ["A Bader charge is not an oxidation state: in a salt it's usually smaller, and in an alloy it also counts how the atoms share the space.", "Our own script averages the atoms' charges, and gives any maximum of the density on a bond between two like atoms of a non-metal or metalloid to those atoms.", "Electrons between the atoms, as in an electride, count as an atom's unless the density has a maximum there."], "structure": {"cell": {"a": 6.98, "c": 5.271}, "sites": [["Ca", "2a", 0, 0, 0], ["Ag", "8h", 0.3026, 0.3026, 0], ["Zn", "4d", 0, 0.5, 0.25]], "relaxed_in": "r²SCAN", "starting_structure": "a calculated one from the Alexandria database"}, "values": {"mean_charges_e": {"Ca": 1.41, "Ag": -0.44, "Zn": 0.16}, "mean_basin_volumes_Å3": {"Ca": 13.7, "Ag": 21.1, "Zn": 15.2}}, "ground_state": {"method": "r²SCAN", "program": "our DFT code", "energy_above_hull_meV_per_atom": 21, "magnetic_order": "none"}, "notes_on_the_results": {"notes": ["The remaining notes are on the crystal's structure and ground state.", "The crystal's relaxation began in space group Immm with 7 atoms in the primitive cell, and ended within 0.03 Å of the higher symmetry of space group I4/mmm."]}, "run_times": {"this_property": ["Our DFT code, r²SCAN single point with Bader charges (7 atoms, 720 k-points): 13 s on 4 vCPUs (AMD EPYC)."]}}